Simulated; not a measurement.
{"formula": "Sc2Ni3Si", "space_group": "P6_3/mmc", "property": "electron–phonon coupling and superconductivity", "method": {"name": "Harmonic phonons and their coupling to the electrons by linear response in r²SCAN, without spin–orbit coupling, and then the isotropic Eliashberg equations, with an assumed μ* of 0.13, the conventional value (arXiv:cond-mat/9604124), which we take at the phonons' root mean square energy", "program": "dft", "known_error": "In our tests on 39 superconductors it gave 0.3 to 5.5 times the measured transition temperature, and typically 1.3 times, on 20 its λ was typically 1.5 times the value inferred from experiment, and a few metals that hardly superconduct, or don't, got transitions of up to 12 K."}, "notes": ["The mesh of phonons stands for a supercell 15 Å wide. The electrons' smearing of 0.4 eV, with which the phonons were calculated, can hide a weak charge-density wave. For the sums over the Fermi surface, the phonons and their coupling were interpolated onto a much denser mesh.", "A transition temperature of zero means that none was found down to 0.1 K."], "caution": "Some of these results are doubtful; see the notes after them.", "structure": {"cell": {"a": 4.967, "c": 7.649}, "sites": [["Sc", "4f", "1/3", "2/3", 0.0594], ["Ni", "6h", 0.8322, 0.6644, 0.25], ["Si", "2a", 0, 0, 0]], "relaxed_in": "r²SCAN", "starting_structure": "a calculated one from the Materials Cloud three-dimensional crystals database, as copied in the data set Massive Atomic Diversity"}, "values": {"electron_phonon_coupling_lambda": 0.21, "lambda_by_the_element_that_moves": {"Sc": 0.08, "Ni": 0.11, "Si": 0.02}, "three_lowest_branches_share_of_lambda_percent": 13, "most_strongly_coupled_share_of_the_zone_that_gives_half_of_lambda_percent": 41, "superconducting_temperature_K": 0.0, "superconducting_temperature_at_other_mu_star_K": {"0.10": 0, "0.16": 0}, "superconducting_temperature_anisotropic_K": 0.0, "sommerfeld_coefficient_with_phonon_enhancement_mJ_per_K2_per_mol_of_formula_units": 7.3, "states_of_both_spins_at_fermi_level_per_eV_per_atom": 0.43, "plasma_energy_eV": 3.1, "root_mean_square_fermi_speed_1e6_m_per_s": 0.35, "coupling_weighted_logarithmic_mean_phonon_energy_meV": 22, "coupling_weighted_root_mean_square_phonon_energy_meV": 25, "lambda_times_mean_square_phonon_energy_meV2": 130, "phonon_energy_below_which_half_of_lambda_lies_meV": 22, "highest_phonon_energy_meV": 47}, "ground_state": {"method": "r²SCAN", "program": "dft", "energy_above_hull_meV_per_atom": 0, "magnetic_order": "none"}, "notes_on_the_results": {"notes": ["The density of states is averaged over much less than 0.1 eV, and a mean over that range differs from it.", "With an eighth of the points on the mesh for the Fermi surface, λ comes out 9% higher. That is usually mostly the coarser mesh's own error, and no error bar. The full mesh's density of states is within 3% of the converged one. The phonons' own mesh wasn't refined. At q = (0.5, 0, 0) and q = (0.5, 0, 0.5) in the reciprocal axes of the cell that is given, where a distortion would double the primitive cell, the phonons are merely interpolated, so an instability there could be missed."]}, "run_times": {"this_property": ["r²SCAN single point, 2 runs (12 atoms): 10 s (75 k-points) and 20 s (700 k-points) on 4 vCPUs (AMD EPYC).", "r²SCAN relaxation (12 atoms, 320 k-points, 2 steps): 8 s on 16 vCPUs (AMD EPYC).", "r²SCAN DFPT electron–phonon coupling with its ground state, Boltzmann resistivity and Eliashberg equations (12 atoms, 144 k-points, 18-point q-mesh, 3,888-point fine k- and q-mesh): 2.3 h on 60 vCPUs (Intel Xeon).", "Together these used 141 vCPU-hours."]}}